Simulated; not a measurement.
{"material": "amorphous Y₁O₁.₀₉N₀.₂₇ on monolayer WSe₂", "family": "amorphous insulators on monolayer channels", "design": {"channel": "WSe2", "host": "Y", "guest": null, "share": 0.4, "nitrogen": 0.2}, "what": "one periodic stack of amorphous Y₁O₁.₀₉N₀.₂₇ and monolayer WSe₂, with two interfaces", "formula": "W12Y50H8N14O58Se24", "method": "A stack is periodic, with one perfect trigonal prismatic sheet of 12 formula units between the two faces of a film of the insulator. The film was melted and quenched alone by the learned potential PET-MAD, with every mass set to 25 u, and four hydrogens on each face, which extra anions balance (two H₂O in an oxide). Restraints kept it within 21 Å, the anions apart, and each hydrogen on an anion near its face. That potential, with D3's dispersion, laid the sheet on the film and set the stack's height. Then r²SCAN+rVV10 relaxed its atoms for up to about eight steps at Γ, and r²SCAN at one other k-point lined up the sheet and the film's middle by the potentials at their atoms. The insulator's edges are medians over 6 cells of the glass alone, which PET-MAD quenched and r²SCAN relaxed. They are from PBE0 with 1/ε∞ of exact exchange, in one snapshot of PET-MAD's zero-point and 300 K vibrations. The sheet is cut from the 2H crystal, as r²SCAN+rVV10 relaxes that. Its edges are the free sheet's in HSE06, each moved as spin–orbit coupling moves r²SCAN's. The code is our DFT code, but for the crystal, the spin–orbit shifts and the glass's ε∞, which are VASP's.", "check_against_measurements": {"summary": "This method failed its check, against 20 barriers for holes by photoemission on MoS₂ and WS₂ of one or more layers. A change of insulator was 1.31 eV off (root mean square), where 0.5 was allowed and predicting no change gives 1.28. The values were 1.0 eV off, and the worst, one each of TiO₂ and ZnO, 2.5 eV. Three changes of channel on silica were 0.95 eV off, against 0.57. Six conduction edges by internal photoemission were from 0.4 eV too low to 1.4 eV too high. These figures are from before hydrogen was tethered to the anions in the melt. The channel's gap, which the barrier for electrons subtracts, is unchecked, as are the density, the permittivity and the bonds.", "properties": {}}, "caveats": ["The barriers rest on the dipoles of the film's faces, which the potential and the assumed amount of hydrogen set, and the standard errors leave that out. The potential feels no long-range field, and nothing keeps a film unpolarised. So a stack's barriers are for the film's middle, between faces whose own can differ by 2 eV. An insulator that is grown on a sheet may meet it quite differently, and its screening of the sheet's gap isn't included.", "A stack has a gap if r²SCAN gives it over 0.3 eV at its one k-point. The others are averaged in, and the mean is unsound if they are the majority.", "By our own rule, a cell is partly crystallised if its cations' strongest Bragg peak is over half a perfect crystal's. Glassy ones have 0.15 to 0.4 of it, and some lie between.", "The hybrid's gaps of these glasses can miss those of real films by about 2 eV either way. Silica's is 9.9 eV against a measured 8.9 (Afanas'ev and Stesmans, 2000).", "The quick quench leaves defects in some films, such as molecules of water, or silicon with under four anions."], "this_stack": {"electron_barrier_ev": 2.52, "hole_barrier_ev": -0.484, "r2scan_gap_at_one_k_point_ev": 0.356}, "mean_of_all_stacks": {"electron_barrier_ev": 2.386, "hole_barrier_ev": -0.349, "percent_with_a_gap": 56.25}, "partly_crystallised": false, "strongest_bragg_peak_of_the_cations": 0.345, "closest_pair_across_without_hydrogen": {"atoms": "Se–O", "angstrom": 3.05}, "hydrogens_on_no_anion": 0, "oxygens_with_two_or_more_hydrogens": 0, "quench_ps": 14.4, "structure_from_learned_potential": {"lattice_angstrom": [[11.424, 0.0, 0.0], [-5.712, 9.894, 0.0], [0.0, 0.0, 25.779]], "sites_fractional": [["W", 0.1559, 0.6602, 0.0639], ["Se", 0.8233, 0.3271, 0.9996], ["Se", 0.8221, 0.3276, 0.1295], ["W", 0.3214, 0.9919, 0.0638], ["Se", 0.989, 0.6597, 0.9995], ["Se", 0.9897, 0.6603, 0.1285], ["W", 0.1561, 0.159, 0.065], ["Se", 0.8226, 0.8274, 0.9999], ["Se", 0.8249, 0.8266, 0.128], ["W", 0.3213, 0.4931, 0.0642], ["Se", 0.9872, 0.1584, 0.0026], ["Se", 0.9893, 0.1602, 0.1294], ["W", 0.4889, 0.8287, 0.0651], ["Se", 0.1554, 0.4923, 0.9995], ["Se", 0.1563, 0.4945, 0.1289], ["W", 0.4887, 0.3267, 0.0641], ["Se", 0.156, 0.9939, 0.9993], ["Se", 0.1567, 0.9928, 0.1289], ["W", 0.6563, 0.6605, 0.0646], ["Se", 0.3211, 0.3254, 0.0], ["Se", 0.3226, 0.3271, 0.1289], ["W", 0.8211, 0.9925, 0.0654], ["Se", 0.4904, 0.6636, 0.0016], ["Se", 0.4874, 0.6592, 0.1284], ["W", 0.6576, 0.1605, 0.0644], ["Se", 0.3234, 0.8266, 0.9992], ["Se", 0.3212, 0.8265, 0.129], ["W", 0.8228, 0.4937, 0.0644], ["Se", 0.4898, 0.1597, 0.9997], ["Se", 0.4891, 0.1586, 0.127], ["W", 0.9909, 0.827, 0.0639], ["Se", 0.6551, 0.4936, 0.0002], ["Se", 0.6551, 0.493, 0.129], ["W", 0.9888, 0.3277, 0.0651], ["Se", 0.6563, 0.9937, 0.0004], ["Se", 0.6558, 0.9937, 0.1298], ["Y", 0.3664, 0.0256, 0.2948], ["O", 0.0891, 0.2449, 0.588], ["N", 0.5802, 0.177, 0.6548], ["Y", 0.856, 0.0658, 0.8487], ["Y", 0.3851, 0.073, 0.7077], ["N", 0.7933, 0.6561, 0.5094], ["Y", 0.0435, 0.8357, 0.7103], ["N", 0.8294, 0.2993, 0.3097], ["O", 0.0359, 0.6979, 0.3371], ["Y", 0.5333, 0.6548, 0.6276], ["O", 0.6478, 0.7572, 0.2312], ["Y", 0.4267, 0.4363, 0.7464], ["O", 0.2085, 0.695, 0.7367], ["O", 0.1238, 0.3069, 0.2512], ["O", 0.6262, 0.7893, 0.7781], ["Y", 0.2131, 0.6981, 0.6485], ["N", 0.0599, 0.2304, 0.8863], ["O", 0.9364, 0.3451, 0.5062], ["Y", 0.8432, 0.6713, 0.5957], ["O", 0.7517, 0.8113, 0.6294], ["Y", 0.8667, 0.492, 0.3478], ["Y", 0.7788, 0.8835, 0.3765], ["O", 0.7669, 0.5643, 0.876], ["O", 0.1316, 0.3111, 0.7537], ["Y", 0.4427, 0.0933, 0.4883], ["O", 0.3031, 0.858, 0.3547], ["O", 0.9799, 0.5673, 0.4355], ["Y", 0.9667, 0.8768, 0.4888], ["Y", 0.5801, 0.3183, 0.5955], ["Y", 0.2341, 0.2677, 0.5146], ["Y", 0.4686, 0.844, 0.3954], ["Y", 0.7159, 0.1748, 0.7212], ["O", 0.6161, 0.2656, 0.8611], ["O", 0.7832, 0.1883, 0.8112], ["O", 0.7706, 0.06, 0.5638], ["N", 0.9236, 0.9583, 0.7979], ["O", 0.5284, 0.0292, 0.2428], ["O", 0.5429, 0.6956, 0.4111], ["O", 0.1971, 0.3068, 0.3576], ["O", 0.4882, 0.6729, 0.5468], ["O", 0.0172, 0.8854, 0.4037], ["O", 0.3772, 0.8233, 0.8389], ["O", 0.9762, 0.6574, 0.6608], ["Y", 0.4429, 0.7937, 0.7425], ["O", 0.1021, 0.4535, 0.6615], ["Y", 0.7962, 0.7119, 0.8065], ["O", 0.9557, 0.668, 0.7878], ["O", 0.6481, 0.5184, 0.6376], ["Y", 0.0741, 0.4668, 0.7437], ["O", 0.1758, 0.8304, 0.2513], ["Y", 0.9847, 0.4074, 0.5865], ["O", 0.378, 0.4752, 0.6682], ["O", 0.3132, 0.2226, 0.7125], ["O", 0.3457, 0.1908, 0.5651], ["Y", 0.6407, 0.5894, 0.2817], ["O", 0.2801, 0.6996, 0.4446], ["N", 0.4327, 0.5292, 0.8872], ["Y", 0.5812, 0.9951, 0.6115], ["O", 0.8214, 0.4569, 0.5798], ["Y", 0.5044, 0.3199, 0.385], ["Y", 0.8006, 0.4593, 0.4897], ["O", 0.4322, 0.231, 0.2382], ["Y", 0.2287, 0.9713, 0.5768], ["O", 0.911, 0.234, 0.4102], ["O", 0.9571, 0.0448, 0.3405], ["O", 0.7826, 0.8988, 0.4649], ["Y", 0.5688, 0.8782, 0.2699], ["Y", 0.7698, 0.5238, 0.7076], ["O", 0.1806, 0.9038, 0.4909], ["Y", 0.559, 0.056, 0.8397], ["N", 0.2159, 0.0785, 0.321], ["Y", 0.1669, 0.748, 0.8118], ["O", 0.6052, 0.2815, 0.5146], ["Y", 0.5069, 0.7378, 0.853], ["O", 0.0252, 0.0294, 0.689], ["O", 0.2602, 0.4291, 0.4616], ["N", 0.6319, 0.4832, 0.7804], ["O", 0.7428, 0.4804, 0.2778], ["O", 0.0019, 0.8983, 0.5753], ["O", 0.8517, 0.3964, 0.7408], ["O", 0.0451, 0.1093, 0.4827], ["O", 0.2306, 0.9072, 0.6581], ["O", 0.1533, 0.6113, 0.5695], ["Y", 0.1815, 0.2986, 0.6657], ["Y", 0.8489, 0.1192, 0.486], ["Y", 0.1993, 0.6755, 0.3036], ["O", 0.4008, 0.7009, 0.3132], ["Y", 0.349, 0.5213, 0.3747], ["Y", 0.6956, 0.1671, 0.3766], ["Y", 0.6263, 0.6932, 0.4863], ["O", 0.653, 0.9439, 0.8767], ["O", 0.7978, 0.7458, 0.3251], ["N", 0.5377, 0.1906, 0.3345], ["Y", 0.1365, 0.7732, 0.418], ["N", 0.4468, 0.786, 0.6562], ["Y", 0.9944, 0.258, 0.3257], ["N", 0.4661, 0.4498, 0.3291], ["Y", 0.2302, 0.4233, 0.8426], ["Y", 0.078, 0.443, 0.4405], ["O", 0.7859, 0.0663, 0.6748], ["Y", 0.3354, 0.7319, 0.5262], ["Y", 0.7996, 0.9112, 0.7214], ["O", 0.0666, 0.5069, 0.8294], ["O", 0.3252, 0.2987, 0.8188], ["O", 0.7111, 0.3876, 0.4092], ["Y", 0.9108, 0.0215, 0.6093], ["Y", 0.6587, 0.2627, 0.26], ["Y", 0.1454, 0.1194, 0.7739], ["O", 0.3608, 0.5776, 0.7856], ["O", 0.1212, 0.4963, 0.3531], ["N", 0.6511, 0.9603, 0.345], ["N", 0.5181, 0.0211, 0.7558], ["Y", 0.529, 0.3956, 0.8586], ["O", 0.8191, 0.732, 0.7212], ["O", 0.3399, 0.2023, 0.4451], ["N", 0.4077, 0.9419, 0.555], ["Y", 0.8222, 0.4118, 0.826], ["Y", 0.0208, 0.8759, 0.314], ["O", 0.5663, 0.0314, 0.4439], ["O", 0.2019, 0.952, 0.7705], ["Y", 0.1438, 0.1177, 0.3968], ["Y", 0.2898, 0.2775, 0.2843], ["H", 0.0881, 0.2959, 0.2167], ["H", 0.4147, 0.2102, 0.2018], ["H", 0.7074, 0.7872, 0.2016], ["H", 0.1762, 0.8361, 0.214], ["H", 0.1054, 0.1881, 0.907], ["H", 0.4274, 0.5238, 0.9267], ["H", 0.7963, 0.5862, 0.9115], ["H", 0.0306, 0.2739, 0.9144]]}, "structure_after_r2scan": {"lattice_angstrom": [[11.424, 0.0, 0.0], [-5.712, 9.894, 0.0], [0.0, 0.0, 25.779]], "sites_fractional": [["W", 0.1083, 0.6148, 0.065], ["Se", 0.775, 0.2808, 0.9999], ["Se", 0.7744, 0.282, 0.1303], ["W", 0.2744, 0.9479, 0.0645], ["Se", 0.9424, 0.6137, 0.9995], ["Se", 0.9415, 0.6155, 0.1294], ["W", 0.1084, 0.1148, 0.0645], ["Se", 0.7738, 0.781, 0.9994], ["Se", 0.7785, 0.7813, 0.1276], ["W", 0.2745, 0.4481, 0.0655], ["Se", 0.9391, 0.1134, 0.0007], ["Se", 0.9412, 0.1138, 0.1299], ["W", 0.4426, 0.7838, 0.0666], ["Se", 0.1084, 0.4482, 0.0005], ["Se", 0.1077, 0.4486, 0.13], ["W", 0.442, 0.281, 0.0648], ["Se", 0.1097, 0.9497, 0.9989], ["Se", 0.1077, 0.9483, 0.1292], ["W", 0.6078, 0.6145, 0.065], ["Se", 0.276, 0.2827, 0.0002], ["Se", 0.2747, 0.2805, 0.1297], ["W", 0.7734, 0.9475, 0.0649], ["Se", 0.4408, 0.6183, 0.0024], ["Se", 0.4414, 0.614, 0.1307], ["W", 0.6092, 0.1143, 0.0652], ["Se", 0.2761, 0.7814, 0.0004], ["Se", 0.2739, 0.7816, 0.1303], ["W", 0.7747, 0.4478, 0.0646], ["Se", 0.4426, 0.1143, 0.9998], ["Se", 0.4415, 0.1126, 0.1291], ["W", 0.9438, 0.7821, 0.0635], ["Se", 0.6075, 0.448, 0.9998], ["Se", 0.6086, 0.4483, 0.1298], ["W", 0.9408, 0.2814, 0.0654], ["Se", 0.6069, 0.9475, 0.0003], ["Se", 0.6101, 0.9496, 0.1312], ["Y", 0.3744, 0.0389, 0.2961], ["O", 0.103, 0.255, 0.5876], ["N", 0.596, 0.1884, 0.654], ["Y", 0.8734, 0.0797, 0.8477], ["Y", 0.403, 0.085, 0.7069], ["N", 0.8055, 0.6711, 0.5096], ["Y", 0.0618, 0.8471, 0.709], ["N", 0.8356, 0.3055, 0.3084], ["O", 0.0425, 0.7141, 0.3377], ["Y", 0.5481, 0.6674, 0.6272], ["O", 0.6251, 0.746, 0.2286], ["Y", 0.4441, 0.4473, 0.7441], ["O", 0.2259, 0.7054, 0.7362], ["O", 0.1376, 0.3207, 0.2507], ["O", 0.6439, 0.8006, 0.7766], ["Y", 0.2314, 0.7113, 0.6478], ["N", 0.0762, 0.2403, 0.8883], ["O", 0.952, 0.3615, 0.5064], ["Y", 0.8568, 0.6856, 0.5956], ["O", 0.767, 0.8227, 0.63], ["Y", 0.8843, 0.502, 0.3486], ["Y", 0.7888, 0.9007, 0.3767], ["O", 0.7787, 0.5736, 0.8759], ["O", 0.1493, 0.3245, 0.7536], ["Y", 0.4499, 0.1057, 0.4893], ["O", 0.3098, 0.8718, 0.3545], ["O", 0.9908, 0.5813, 0.436], ["Y", 0.9805, 0.8927, 0.489], ["Y", 0.5954, 0.3314, 0.5954], ["Y", 0.2483, 0.2815, 0.5154], ["Y", 0.475, 0.8573, 0.3952], ["Y", 0.732, 0.1858, 0.7197], ["O", 0.6321, 0.2756, 0.8621], ["O", 0.7992, 0.2007, 0.8106], ["O", 0.7835, 0.069, 0.5634], ["N", 0.9407, 0.9682, 0.7991], ["O", 0.5309, 0.0375, 0.241], ["O", 0.5558, 0.714, 0.4128], ["O", 0.2063, 0.3263, 0.3585], ["O", 0.5003, 0.6862, 0.547], ["O", 0.027, 0.9016, 0.4036], ["O", 0.3959, 0.8348, 0.8387], ["O", 0.993, 0.6673, 0.6601], ["Y", 0.4603, 0.8057, 0.7418], ["O", 0.1174, 0.4643, 0.6606], ["Y", 0.8161, 0.7248, 0.8061], ["O", 0.9719, 0.6746, 0.7891], ["O", 0.662, 0.5303, 0.6382], ["Y", 0.0879, 0.478, 0.7424], ["O", 0.1819, 0.8456, 0.2519], ["Y", 0.9988, 0.4235, 0.5867], ["O", 0.3922, 0.4874, 0.667], ["O", 0.3291, 0.2343, 0.7108], ["O", 0.3592, 0.2006, 0.5645], ["Y", 0.6499, 0.5993, 0.2835], ["O", 0.286, 0.706, 0.4423], ["N", 0.4491, 0.5394, 0.887], ["Y", 0.5932, 0.0047, 0.6101], ["O", 0.8338, 0.4701, 0.5798], ["Y", 0.5192, 0.3321, 0.387], ["Y", 0.813, 0.473, 0.4899], ["O", 0.4464, 0.2564, 0.2371], ["Y", 0.2412, 0.9815, 0.577], ["O", 0.9209, 0.2463, 0.4101], ["O", 0.9696, 0.0609, 0.3408], ["O", 0.7982, 0.9179, 0.4648], ["Y", 0.5706, 0.886, 0.2711], ["Y", 0.7876, 0.5348, 0.7061], ["O", 0.1935, 0.9203, 0.49], ["Y", 0.5774, 0.0675, 0.8385], ["N", 0.2285, 0.0975, 0.3216], ["Y", 0.1854, 0.76, 0.8111], ["O", 0.6183, 0.2935, 0.5144], ["Y", 0.5243, 0.7467, 0.8509], ["O", 0.0418, 0.0388, 0.6897], ["O", 0.2714, 0.4433, 0.4627], ["N", 0.6497, 0.4925, 0.7795], ["O", 0.7563, 0.4953, 0.2793], ["O", 0.0164, 0.9113, 0.5756], ["O", 0.8666, 0.407, 0.74], ["O", 0.0603, 0.1244, 0.4827], ["O", 0.2479, 0.9191, 0.6578], ["O", 0.1676, 0.6247, 0.5692], ["Y", 0.1972, 0.3104, 0.6649], ["Y", 0.8698, 0.1379, 0.487], ["Y", 0.2034, 0.6889, 0.3039], ["O", 0.404, 0.7115, 0.3151], ["Y", 0.3647, 0.5385, 0.3772], ["Y", 0.7053, 0.1782, 0.3771], ["Y", 0.6429, 0.7145, 0.4873], ["O", 0.6721, 0.954, 0.8768], ["O", 0.8059, 0.7721, 0.3197], ["N", 0.5476, 0.2033, 0.3343], ["Y", 0.1451, 0.7871, 0.4181], ["N", 0.4649, 0.7996, 0.6564], ["Y", 0.0037, 0.2707, 0.3249], ["N", 0.4804, 0.4635, 0.3332], ["Y", 0.2452, 0.4317, 0.8396], ["Y", 0.0896, 0.4579, 0.4398], ["O", 0.8052, 0.0782, 0.6747], ["Y", 0.3466, 0.741, 0.5242], ["Y", 0.8155, 0.9206, 0.7207], ["O", 0.0845, 0.5158, 0.8286], ["O", 0.3411, 0.3082, 0.8166], ["O", 0.7261, 0.3963, 0.4091], ["Y", 0.9252, 0.0347, 0.6098], ["Y", 0.6664, 0.276, 0.2615], ["Y", 0.1612, 0.1283, 0.7723], ["O", 0.3812, 0.5894, 0.7854], ["O", 0.1124, 0.5075, 0.3515], ["N", 0.6571, 0.9713, 0.3444], ["N", 0.5359, 0.0325, 0.7551], ["Y", 0.5451, 0.4047, 0.8552], ["O", 0.8385, 0.7427, 0.7213], ["O", 0.3515, 0.2193, 0.4459], ["N", 0.4185, 0.9497, 0.5546], ["Y", 0.8393, 0.4252, 0.8243], ["Y", 0.0302, 0.8937, 0.3148], ["O", 0.5659, 0.0435, 0.4414], ["O", 0.2185, 0.9617, 0.7697], ["Y", 0.1554, 0.1365, 0.3977], ["Y", 0.3031, 0.2961, 0.2868], ["H", 0.105, 0.3258, 0.217], ["H", 0.4226, 0.2293, 0.2016], ["H", 0.7076, 0.7916, 0.2088], ["H", 0.1912, 0.8612, 0.2151], ["H", 0.1232, 0.198, 0.9079], ["H", 0.4492, 0.5194, 0.9255], ["H", 0.8104, 0.5968, 0.911], ["H", 0.0526, 0.2884, 0.9163]]}, "definitions": "The barrier for holes is the channel's valence edge less the insulator's, and that for electrons is the insulator's conduction edge less the channel's. By our own rule, the glass's valence edge passes over one filled level for every 20 anions, which in oxides usually puts it 0.2 to 0.7 eV under the highest, and with nitrogen can put it further. Its conduction edge passes over up to as many empty levels that are spread over fewer than ten atoms.", "run_times": ["r²SCAN and HSE06 on the channel in our DFT code, 2 runs (3 to 12 atoms): 24 to 45 s each on 16 vCPUs (AMD EPYC, Intel Xeon).", "melt, quench and vibrations of the glass with PET-MAD, 6 runs (97 atoms): 2,168 to 2,797 s each on 4 vCPUs (AMD EPYC).", "r²SCAN relaxation of the glass in our DFT code, 6 runs (97 atoms): 116 to 589 s each on 16 vCPUs (AMD EPYC, Intel Xeon).", "levels of the glass in our DFT code, once with HSE06 and twice with dielectric-dependent PBE0, 6 runs (97 atoms): 223 to 347 s each on 16 vCPUs (AMD EPYC).", "melt and quench of the film with PET-MAD, 16 runs (130 atoms): 1,766 to 2,475 s each on 4 vCPUs (AMD EPYC).", "relaxation of the sheet on the film with PET-MAD and D3, 16 runs (166 atoms): 445 to 884 s each on 4 vCPUs (AMD EPYC).", "r²SCAN+rVV10 relaxation of the stack in our DFT code, 16 runs (166 atoms): 114 to 439 s each on 16 vCPUs (AMD EPYC, Intel Xeon)."]}